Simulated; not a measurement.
{"formula": "YS", "space_group": "Fm-3m", "property": "relaxed structure and ground state", "method": {"name": "BLYP", "program": "dft", "in_general": "The crystal is relaxed with density functional theory in a plane-wave PAW code, using BLYP, a GGA functional, with spin. DFT starts from a learned potential's guess (PET-MAD or PET-OMat) where that lies near the starting structure, and from the starting structure too where the guess goes far. A few collinear magnetic orders are tried wherever a moment survives, and the relaxation keeps the starting symmetry unless such an order lowers it. All this is at 0 K, for perfectly ordered crystals, without zero-point energy, spin–orbit coupling, a Hubbard U or long-range dispersion forces."}, "values": {"volume_Å3_per_atom": 22.17, "density_g_per_cm3": 4.53, "formation_energy_eV_per_atom": -2.024, "band_gap_eV": 0.0, "magnetic_order": "none"}, "structure": {"cell": {"a": 5.619}, "sites": [["Y", "4a", 0, 0, 0], ["S", "4b", 0.5, 0.5, 0.5]], "relaxed_in": "BLYP", "starting_structure": "a measured one from the Crystallography Open Database", "before_relaxation": {"space_group": "Fm-3m", "cell": {"a": 5.487}, "sites": [["Y", "4a", 0, 0, 0], ["S", "4b", 0.5, 0.5, 0.5]]}}, "measured": ["Measured at an unlisted temperature: a = 5.487 Å (High Temperature Science 2, 398, 1970; COD 1539528). The relaxed volume is 7.4% larger."], "notes_on_the_results": {"notes": ["Relaxed YS: space group Fm-3m, 2 atoms in the primitive cell, 22.17 Å³ per atom, 4.53 g/cm³", "Neighbours: Y has 6 S at 2.81 Å [YS₆ octahedron]. S has 6 Y at 2.81 Å. The shortest Y–Y distance is 3.97 Å.", "Formation energy: −2.024 eV per atom, from hcp Y (space group P6_3/mmc) and orthorhombic S₈ (space group Fddd).", "Magnetism: no moments. No lower state came from starting with parallel spins.", "Band gap (BLYP): none, so it is a metal. The density of states at the Fermi level, averaged over about 0.1 eV, is 0.51 per eV per atom."]}, "run_times": {"this_calculation": ["BLYP single point, 4 runs (2 atoms): from 2 s (6×6×6 k-mesh, spin-polarised) to 3 s (11×11×11 k-mesh, spin-polarised, light settings) on 4 vCPUs, summing to 10 s.", "BLYP relaxation, 2 runs (2 atoms, 4 steps): 5 s (13×13×13 k-mesh) and 8 s (17×17×17 k-mesh) on 4 vCPUs (AMD EPYC).", "BLYP single point with band energies (2 atoms, 1,024 k-points, bands at 177 k-points): 3 s on 4 vCPUs (Intel Xeon).", "Together these used 1.7 vCPU-minutes."]}}